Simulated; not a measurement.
{"formula": "CuMg14CoO16", "space_group": "Pmmm", "property": "band gap", "method": {"name": "HSE06, without phonons or spin–orbit coupling", "program": "dft", "known_error": "In our tests on 44 magnetic insulators of 3d metals, HSE06 missed the measured gap, mostly an edge of absorption, by 0.7 eV on average, and was usually too wide."}, "notes": ["HSE06 can hold up moments and open a false gap in a compound that is really a metal, as many with one d electron or a mixed valence are.", "Excitations within a partly filled d shell can absorb light far below this gap.", "The remaining notes are on the crystal's structure and ground state.", "r²SCAN binds monovalent Cu in oxides too weakly against divalent Cu and the metal, by about 0.1 eV for each Cu atom in our test against measurement. So it makes Cu₂O unstable against CuO and Cu, though the real one is stable.", "r²SCAN+U can choose the wrong magnetic order, or give one to a crystal that really has none."], "structure": {"cell": {"a": 4.201, "b": 8.484, "c": 8.366}, "sites": [["Cu", "1a", 0, 0, 0], ["Mg", "1e", 0, 0.5, 0], ["Mg", "1g", 0, 0.5, 0.5], ["Mg", "2o", 0.5, 0.2507, 0], ["Mg", "2p", 0.5, 0.2497, 0.5], ["Mg", "2s", 0.5, 0, 0.2476], ["Mg", "2t", 0.5, 0.5, 0.2497], ["Mg", "4u", 0, 0.2506, 0.2475], ["Co", "1c", 0, 0, 0.5], ["O", "1b", 0.5, 0, 0], ["O", "1d", 0.5, 0, 0.5], ["O", "1f", 0.5, 0.5, 0], ["O", "1h", 0.5, 0.5, 0.5], ["O", "2m", 0, 0.2606, 0], ["O", "2n", 0, 0.2494, 0.5], ["O", "2q", 0, 0, 0.2428], ["O", "2r", 0, 0.5, 0.2525], ["O", "4v", 0.5, 0.2486, 0.2504]], "relaxed_in": "r²SCAN+U (U = 2.3 eV on Co)", "starting_structure": "a calculated one from the Materials Project"}, "values": {"band_gap_eV": 3.0, "gap_type": null, "least_direct_gap_eV": null, "sizes_of_the_largest_moments_within_atomic_spheres_μB": {"Co": 2.59, "Cu": 0.72}}, "ground_state": {"method": "r²SCAN+U", "program": "dft", "energy_above_hull_meV_per_atom": 14, "band_gap_eV": 0.5, "magnetic_order": "antiferromagnetic"}, "notes_on_the_results": {"notes": ["Whether the gap is direct is left open, since the calculated cell, of 64 atoms, is nearly 32 copies of a smaller one, whose bands it folds together."]}, "run_times": {"this_property": ["HSE06 single point with band energies (64 atoms, 12 k-points, bands at 7 k-points, spin-polarised): 2.4 min on 32 vCPUs (AMD EPYC)."]}}